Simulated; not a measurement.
{"formula": "TlMnGaF6", "space_group": "P312", "property": "magnetic ordering temperature, exchange couplings and magnons", "method": {"name": "r²SCAN+U (U = 1.7 eV on Mn) fit to collinear orders' energies, with a classical Monte Carlo", "program": "The DFT code and UppASD 6.0.2", "known_error": "On oxides and fluorides with a U it was mostly too low, and came within a quarter of the measured ordering temperature for 7 of 9 in our first test but only 1 of 11 in a second, where it gave 0.1 to 2 times the measured one, and it was far too high for a ferromagnetic iodide."}, "notes": ["These values belong to the calculated collinear order, which may well not be the real one, and another order would have others.", "The couplings are from the energies of collinear orders, with the relaxed crystal held. 14 runs were made, in cells of up to 36 atoms. The k-meshes have 16 to 48 points.", "The model leaves out anisotropy, which can hold a collinear order against a small gain.", "The Curie–Weiss temperature is much rougher than an ordering temperature, and can have the wrong sign where couplings compete.", "A coupling's neighbours are the number of such pairs that an atom of its first site has, on average.", "With the same couplings, quantum spins S would have mean-field and Curie–Weiss temperatures (S + 1)/S times as large as these classical ones.", "With a U the couplings and magnons may still be too strong. Classical spins order too low, which can hide that in the temperature.", "The values leave out spin–orbit coupling.", "The remaining notes are on the crystal's structure and ground state.", "In our tests on five chlorides and bromides, the gap in r²SCAN with a U was up to 1.5 eV too narrow. We have tested no fluoride, whose gap may be several eV too narrow.", "With spin–orbit coupling a gap in r²SCAN+U is usually too narrow, so it needn't be nearer the real one than the gap without.", "r²SCAN+U can choose the wrong magnetic order, or give one to a crystal that really has none."], "caution": "The crystal's structure or ground state is in some doubt; see the notes after the results.", "structure": {"cell": {"a": 5.439, "c": 5.907}, "sites": [["Tl", "1a", 0, 0, 0], ["Mn", "1d", "1/3", "2/3", 0.5], ["Ga", "1f", "2/3", "1/3", 0.5], ["F", "6l", 0.395, 0.0305, 0.682]], "relaxed_in": "r²SCAN+U (U = 1.7 eV on Mn)", "starting_structure": "a calculated one from the Alexandria database"}, "values": {"curie_temperature_K": null, "mean_field_temperature_K": null, "curie_weiss_temperature_K": 0.01, "model_keeps_the_order": false, "magnon_bandwidth_meV": null, "mean_spins_with_what_they_induce_μB": {"Mn": 5.0}, "chief_couplings": [{"pair": "Mn–Mn", "distance_Å": 5.44, "neighbours": 6, "J_meV": 0.0}, {"pair": "Mn–Mn", "distance_Å": 5.91, "neighbours": 2, "J_meV": -0.01}, {"pair": "Mn–Mn", "distance_Å": 8.03, "neighbours": 12, "J_meV": 0.0}]}, "ground_state": {"method": "r²SCAN+U", "program": "dft", "energy_above_hull_meV_per_atom": 22, "magnetic_order": "ferromagnetic", "kind_of_order_is_decided_in_this_method": false}, "notes_on_the_results": {"notes": ["They are fitted to E = −Σ J e·e over pairs of unit vectors, so a positive J favours parallel spins. There are 4 couplings, out to 8.0 Å, which take in those of longer bonds. The fit misses the energies by 0.00 meV per spin, where those energies span 0.03 meV per spin.", "All of one atom's couplings add up to: Mn 0.00 meV.", "Cooled in UppASD, the model ends in a spiral with a period of about 7.1 Å, 0.01 meV per spin below this order. That gain is 89.9% of the cooled state's energy. In that state the Mn–Mn pairs at 5.44 Å that are parallel in this order have a mean cosine of −0.50, and the Mn–Mn pairs at 5.91 Å that are parallel in this order have a mean cosine of −0.81.", "In a classical Monte Carlo (UppASD) the cooled state orders at 0.04 K, against 0.10 K in mean field. Since that state isn't the collinear order that was calculated, neither of its temperatures is given as a value.", "The remaining notes are on the crystal's structure and ground state.", "The magnetic order is undecided, since the lowest states are too close to rank with confidence.", "The gap depends on the order: in r²SCAN+U and on the same k-points, another state, with opposed spins and no net moment, has a gap that is 0.18 eV wider."]}, "run_times": {"this_property": ["r²SCAN+U single point, 6 runs (18 atoms, spin-polarised): from 23 s (48 k-points) to 46 s (36 k-points) on 4 vCPUs (Intel Xeon), summing to 3.2 min.", "r²SCAN+U single point, 8 runs (36 atoms, spin-polarised): from 15 s to 28 s (both of those: 16 k-points) on 16 vCPUs (Intel Xeon), summing to 2.9 min.", "UppASD, classical Heisenberg Monte Carlo temperature scan with the model's ground state (1 spin and 10 couplings per cell, supercells of some thousands of spins): 35 s on 16 vCPUs (AMD EPYC).", "Together these used 68 vCPU-minutes."]}}